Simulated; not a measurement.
{"material": "amorphous Pb₃₆Zr₃₄Al₃₀ oxide", "family": "optical oxide films and glasses", "design": {"base": "Zr", "second": "Al", "second_percent": 30, "third": "Pb", "third_percent": 36, "fourth": null, "fourth_percent": 0}, "nominal_atomic_percent": {"Al": 12.05, "O": 59.84, "Pb": 14.46, "Zr": 13.65}, "method": "One cell of this glass, which learned potentials quenched from the melt and DFT then relaxed. One cell's values scatter about the glass's. Springs kept the hot anions from pairing. So fast a quench leaves more disorder than a real glass has, and the composition may really crystallise or unmix. VASP then calculated the cells in r²SCAN+rVV10 at one k-point, without spin. A cell counts as relaxed if no force is over 0.15 eV/Å. A learned potential proposes how the ions follow a strain or a field, and directions in which it slides are pinned. That can leave one cell's modulus a fifth too high. The moduli are Voigt's averages, an upper bound. Neighbours are counted within 1.32 times the cation's usual distance to its three nearest anions, and their means are over the cations. The mean bond length averages each kind of bond's median. The formation energy is from the elements' crystals and molecules, whose runs had their own cutoff and k-meshes, with no correction. The electrons' responses are plain r²SCAN's. The spectrum is of independent electrons on a finer mesh, with the empty bands raised by HSE06's shift. Tauc's line is fitted where α is 30,000 to 200,000 per cm, and no gap is given where it ends well below the cells' lowest transitions. The index is at 633 nm, from ε∞ in a finite field, with that spectrum's dispersion.", "check_against_measurements": {"summary": "Against measurements on dense films and bulk glasses of oxides and oxynitrides, this method's mean error, and its root-mean-square error in a change, were: density 1% low and 5% (45 cases); Young's modulus 18% low and 21% (29 cases); index 1% high and 3% (34 cases); dielectric constant κ 3% low and 37% (76 cases); Tauc gap 13% low and 23% (31 cases, and 1 with no value). Over amorphous materials of all sorts, they were 1% high and 2% for 50 bond lengths, and 1% high and 13% for 53 coordination numbers. No formation energy or thermal conductivity was compared.", "properties": {"density": {"bar": "met", "least_change_taken_as_resolved": "12%"}, "Young's modulus": {"bar": "missed, with an error in a change of 21% (23% among films), against a bar of 11% and 64% for predicting no change", "least_change_taken_as_resolved": "26%"}, "refractive index": {"bar": "missed, with an error in a change of 4.1% among films, against a bar of 3.5% and 19% for predicting no change", "least_change_taken_as_resolved": "7%"}, "dielectric constant κ": {"bar": "missed, with an error in a change of 37% (45% among films), against a bar of 15% and 90% for predicting no change", "least_change_taken_as_resolved": "57%"}, "Tauc gap": {"bar": "missed, with an error in a change of 23%, against a bar of 9% and 39% for predicting no change", "least_change_taken_as_resolved": "26%"}, "mean bond length": {"bar": "missed, with an error in a change of 2.7% among films, against a bar of 2% and 22% for predicting no change", "least_change_taken_as_resolved": "4%"}, "mean coordination number": {"bar": "missed, with an error in a change of 13% (15% among films), against a bar of 10% and 69% for predicting no change", "least_change_taken_as_resolved": "17%"}}}, "known_limit": "In the comparison with measurements, five of nine films with much La or Zr had a calculated κ of 1.6 to 1.8 times the measured one, though two of LaLuO₃ had a third too little. So a rise in κ that comes from adding either may not be real.", "atoms_in_the_cell": {"Al": 12, "O": 58, "Pb": 14, "Zr": 13}, "density_g_per_cm3": 6.029, "youngs_modulus_gpa": 80.24, "mean_coordination": 5.103, "mean_bond_length_angstrom": 2.167, "formation_energy_ev_per_atom": -2.806, "static_dielectric_constant": 18.307, "refractive_index": 2.129, "tauc_gap_ev": 3.207, "bulk_modulus_gpa": 57.687, "shear_modulus_gpa": 31.636, "electronic_dielectric_constant": 4.304, "hse06_gap_between_levels_at_gamma_ev": 3.759, "failures": [], "structure_from_the_learned_potential": {"cubic_cell_side_angstrom": 11.411, "positions_angstrom": {"Al": [[10.009, 1.42, 6.68], [11.185, 1.757, 3.641], [2.915, 1.05, 2.7], [5.104, 3.484, 3.034], [5.685, 3.475, 0.172], [3.791, 2.559, 9.115], [8.112, 7.813, 1.208], [2.34, 0.571, 10.913], [0.502, 2.46, 8.977], [1.762, 3.895, 6.893], [7.694, 4.64, 1.811], [0.027, 5.037, 4.462]], "O": [[3.557, 0.839, 9.673], [1.5, 5.112, 5.504], [1.43, 1.095, 3.629], [0.829, 1.388, 10.434], [6.533, 1.989, 0.815], [6.579, 8.194, 7.924], [3.911, 8.473, 1.689], [3.041, 7.64, 6.581], [4.242, 1.962, 3.46], [10.059, 6.064, 11.335], [2.06, 2.429, 5.966], [8.351, 4.606, 8.934], [9.157, 2.954, 6.609], [5.989, 1.814, 5.386], [4.885, 3.412, 10.08], [4.366, 4.336, 4.404], [10.768, 0.871, 5.155], [0.171, 5.976, 2.958], [9.319, 9.169, 8.432], [1.061, 8.745, 2.04], [0.039, 1.328, 7.654], [11.133, 3.431, 3.944], [3.585, 0.525, 5.725], [8.249, 11.089, 1.001], [2.168, 3.14, 8.721], [5.349, 6.641, 5.918], [10.385, 1.34, 2.102], [9.699, 8.348, 1.763], [7.862, 5.674, 6.608], [11.31, 8.373, 10.806], [0.163, 4.023, 7.635], [4.165, 9.373, 8.338], [2.035, 10.32, 11.25], [6.709, 10.908, 8.947], [8.927, 2.166, 10.484], [3.617, 10.877, 3.036], [4.657, 9.118, 4.556], [6.71, 0.067, 3.339], [9.117, 3.667, 1.38], [6.995, 8.898, 2.089], [2.903, 6.977, 3.761], [1.553, 9.892, 4.942], [7.803, 6.325, 2.071], [4.669, 4.105, 1.478], [6.854, 3.793, 3.133], [4.622, 1.964, 7.671], [7.11, 4.541, 0.106], [10.213, 5.763, 5.486], [2.054, 10.875, 7.461], [10.432, 6.383, 8.531], [2.604, 1.419, 1.034], [7.988, 7.906, 10.852], [3.542, 4.388, 6.885], [8.648, 0.386, 7.084], [5.658, 10.54, 6.482], [1.612, 6.311, 0.501], [11.126, 3.725, 10.136], [8.014, 9.125, 5.512]], "Pb": [[11.317, 10.299, 0.634], [0.529, 2.767, 0.827], [8.287, 6.882, 4.825], [7.912, 2.239, 4.485], [0.949, 5.548, 9.516], [6.012, 9.068, 9.94], [7.323, 1.691, 8.606], [5.493, 7.413, 2.916], [2.42, 5.189, 2.264], [2.868, 8.281, 11.143], [8.701, 10.132, 3.248], [1.167, 8.781, 6.874], [5.988, 11.021, 1.212], [6.34, 5.742, 8.11]], "Zr": [[1.39, 0.508, 5.811], [3.465, 5.93, 5.477], [9.726, 7.782, 9.782], [7.87, 9.935, 7.323], [9.132, 4.315, 10.714], [4.944, 8.511, 6.573], [9.635, 4.85, 7.242], [4.162, 2.64, 5.746], [4.01, 11.286, 7.808], [11.267, 7.092, 1.35], [5.134, 11.204, 4.541], [2.626, 9.009, 3.296], [8.563, 1.619, 0.912]]}}, "structure_relaxed_by_dft": {"cubic_cell_side_angstrom": 11.371, "positions_angstrom": {"Al": [[10.001, 1.368, 6.694], [11.137, 1.692, 3.663], [2.911, 1.065, 2.693], [5.113, 3.471, 3.025], [5.674, 3.511, 0.175], [3.799, 2.605, 9.091], [8.08, 7.762, 1.203], [2.383, 0.598, 10.876], [0.513, 2.456, 8.97], [1.743, 3.89, 6.883], [7.72, 4.616, 1.838], [11.349, 4.993, 4.444]], "O": [[3.629, 0.896, 9.673], [1.457, 5.081, 5.471], [1.434, 1.091, 3.62], [0.851, 1.382, 10.41], [6.492, 2.009, 0.794], [6.563, 8.139, 7.839], [3.849, 8.486, 1.665], [3.031, 7.587, 6.538], [4.266, 1.939, 3.453], [10.108, 6.029, 11.264], [2.086, 2.438, 5.942], [8.271, 4.551, 8.92], [9.124, 2.889, 6.629], [6.004, 1.777, 5.384], [4.886, 3.516, 10.027], [4.359, 4.31, 4.385], [10.761, 0.816, 5.182], [0.138, 5.937, 2.95], [9.151, 9.223, 8.52], [1.011, 8.765, 2.075], [0.071, 1.313, 7.659], [11.047, 3.374, 3.944], [3.65, 0.53, 5.756], [8.176, 11.005, 0.832], [2.166, 3.148, 8.689], [5.331, 6.609, 5.812], [10.269, 1.264, 2.157], [9.666, 8.377, 1.648], [7.696, 5.417, 6.532], [11.323, 8.345, 10.718], [0.133, 4.015, 7.615], [4.14, 9.306, 8.258], [2.091, 10.302, 11.222], [6.384, 10.963, 8.79], [8.915, 2.153, 10.444], [3.594, 10.85, 3.032], [4.657, 9.058, 4.471], [6.716, 0.074, 3.265], [9.111, 3.627, 1.358], [6.95, 8.841, 2.064], [2.865, 6.948, 3.712], [1.613, 9.859, 5.035], [7.934, 6.286, 2.125], [4.664, 4.126, 1.488], [6.857, 3.786, 3.147], [4.682, 2.043, 7.665], [7.098, 4.577, 0.146], [10.082, 5.694, 5.438], [2.163, 10.933, 7.542], [10.282, 6.391, 8.463], [2.624, 1.463, 1.033], [7.915, 7.764, 10.814], [3.522, 4.403, 6.868], [8.617, 0.374, 7.093], [5.704, 10.448, 6.37], [1.64, 6.338, 0.532], [11.095, 3.711, 10.117], [8.081, 9.108, 5.473]], "Pb": [[11.286, 10.296, 0.56], [0.476, 2.742, 0.867], [8.078, 6.779, 4.815], [7.934, 2.233, 4.503], [0.873, 5.586, 9.498], [5.969, 8.997, 9.852], [7.299, 1.787, 8.539], [5.391, 7.368, 2.848], [2.396, 5.135, 2.249], [2.875, 8.245, 11.052], [8.691, 10.082, 3.218], [1.284, 8.841, 7.088], [5.919, 10.936, 1.15], [6.247, 5.635, 8.112]], "Zr": [[1.452, 0.497, 5.867], [3.422, 5.899, 5.433], [9.661, 7.786, 9.762], [7.783, 9.919, 7.245], [9.108, 4.292, 10.693], [4.922, 8.45, 6.497], [9.553, 4.816, 7.207], [4.176, 2.648, 5.739], [4.21, 11.276, 7.827], [11.239, 7.09, 1.362], [5.142, 11.187, 4.477], [2.588, 9.003, 3.312], [8.5, 1.561, 0.898]]}}, "run_times": ["melt and quench on the learned potential PET-MAD-S 1.6 (with VASP's single points, to correct its pressure), 6 runs (97 to 102 atoms): 3,457 to 6,679 s each on 4 vCPUs (AMD EPYC, Intel Xeon).", "r²SCAN+rVV10 relaxation in VASP, 6 runs (97 to 102 atoms): 372 to 1,242 s each on 16 vCPUs (AMD EPYC, Intel Xeon).", "r²SCAN response to a field in VASP, 4 runs (97 to 102 atoms): 1,659 to 2,988 s each on 16 vCPUs (AMD EPYC, Intel Xeon).", "r²SCAN response to a field in VASP (again, by damped steps, as the Born charges had missed their sum rule), 4 runs (97 to 102 atoms): 2,510 to 5,938 s each on 16 vCPUs (AMD EPYC).", "r²SCAN+rVV10 force constants in VASP, 4 runs (97 to 102 atoms): 618 to 967 s each on 16 vCPUs (AMD EPYC, Intel Xeon).", "r²SCAN+rVV10 elastic constants in VASP, 6 runs (97 to 102 atoms): 798 to 1,396 s each on 16 vCPUs (AMD EPYC, Intel Xeon).", "HSE06 levels in VASP, 4 runs (97 to 102 atoms): 264 to 365 s each on 16 vCPUs (AMD EPYC, Intel Xeon).", "r²SCAN optical spectrum in VASP, 4 runs (97 to 102 atoms): 676 to 948 s each on 16 vCPUs (AMD EPYC, Intel Xeon)."]}